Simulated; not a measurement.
{"formula": "BiMgVO5", "space_group": "P2_1/c", "property": "point defect", "of": {"defect": "Pb on Bi's site"}, "method": {"name": "HSE06 supercell at one k-point, with the atoms held where r²SCAN left them after a search in PBEsol, and corrected for its size", "program": "VASP 6.6.1, with our DFT code for the band gap and the permittivities, and pydefect 0.10.1 for the correction", "known_error": "Only two deep acceptors' levels were checked, which were 0.06 and 0.13 eV deeper than measured; it binds localised holes less deeply than our study in r²SCAN, by up to 2 eV in the widest gaps."}, "notes": ["Charges from +1 to −1 were calculated, in a supercell of 96 atoms whose images lie 10.4 Å apart. There, at one mean-value k-point, away from Γ, VASP relaxed nine defect structures with PBEsol, and then, with r²SCAN, the best at each charge that the defect held. A relaxation stops, often at its first step in the second functional, once it is predicted to gain under 4 meV more in the first or 8 meV in the second, and that gain is counted. One that runs out of steps may have up to 50 meV left. The size correction (after Kumagai and Oba) uses a static permittivity of 9 to 22 by axis.", "Spin–orbit coupling is left out, and could move a level in the 6p shell of Pb by half an eV or more, though hardly one in its 6s shell.", "Only the nearest neighbours are listed, so longer bonds may be left out.", "In such a compound of Bi and V, HSE06's gap may be too wide as well as too narrow, and the levels' depths err with it.", "The remaining notes are on the crystal's structure and ground state.", "With spin–orbit coupling a gap in r²SCAN is usually too narrow, so it needn't be nearer the real one than the gap without."], "caution": "Some of these results are doubtful; see the notes after them.", "values": {"host_band_gap_eV": 4.4, "stable_charges": [1, -1], "further_charges_may_be_stable": true, "transition_levels": [{"charges": "+1/-1", "above_valence_band_eV": 1.22, "below_conduction_band_eV": 3.18}]}, "structure": {"cell": {"a": 5.31, "b": 11.605, "c": 7.847, "beta": 113.03}, "sites": [["Bi", "4e", 0.0656, 0.0947, 0.1796], ["Mg", "4e", 0.4491, 0.079, 0.8236], ["V", "4e", 0.1897, 0.6492, 0.9732], ["O", "4e", 0.1493, 0.1729, 0.6311], ["O", "4e", 0.2373, 0.0261, 0.9837], ["O", "4e", 0.2569, 0.5731, 0.1741], ["O", "4e", 0.2958, 0.5699, 0.8261], ["O", "4e", 0.3261, 0.7145, 0.5155]], "relaxed_in": "r²SCAN", "starting_structure": "a calculated one from the Materials Project"}, "ground_state": {"method": "r²SCAN", "program": "our DFT code", "energy_above_hull_meV_per_atom": 0, "magnetic_order": "none"}, "notes_on_the_results": {"notes": ["VASP then ran HSE06 on four of the defect's structures and on the perfect cell, with the atoms held. Those are the states that were stable in r²SCAN or might become so, and the hybrid hasn't tested any other charge. The valence-band top is the perfect cell's highest level, moved by r²SCAN's step from its k-point to the true top, and the gap of 4.4 eV is HSE06's by our DFT code. These values leave out spin–orbit coupling, which narrows the ground state's gap by 0.11 eV.", "As the Fermi level rises through the gap, the defect's charge goes from +1 to −1. (+1/−1) lies 1.22 eV above the valence-band top and 3.18 eV below the conduction-band bottom. It takes more than one electron at once, but there the charge 0 lies 0.07 eV higher, so near that a negative U isn't shown.", "Counting from the valence-band top, the study from r²SCAN's energies, in the same gap, has (+1/0) unsettled at 1.07 eV; (0/−1) at 1.39 eV. That study's energy at a charge of 0 isn't plain r²SCAN's, whose self-interaction tends to spread a carrier. The trapped hole's energy is taken from its orbital, as calculated in the same structure without that carrier.", "At a charge of −1, it has 6 O at 2.35 to 2.74 Å, where Bi had 6 O at 2.14 to 2.78 Å. At a charge of +1, it has 6 O at 2.15 to 2.57 Å, where Bi had 5 O at 2.14 to 2.47 Å.", "With self-interaction taken out, the study in r²SCAN traps a hole 1.39 eV from the valence-band top, at a charge of 0. Methods can differ by half an eV or more on such a carrier, even on one structure.", "The remaining notes are on the crystal's structure and ground state.", "Learned potentials relaxed some other structures of this formula and put them higher, and DFT didn't calculate them, so one may still be lower.", "The ground state's band edges weren't searched for again with spin–orbit coupling, so its gap with that may be too wide.", "Without spin–orbit coupling, a wide gap in r²SCAN of an oxide of Bi is typically within about 10% of the measured edge of absorption."]}, "run_times": {"this_property": ["Our DFT code, r²SCAN single point (32 atoms, 24 k-points): 20 s on 4 vCPUs (AMD EPYC).", "Our DFT code, HSE06 single point with band energies (32 atoms, 12 k-points, bands at 5 k-points): 3.6 min on 16 vCPUs (AMD EPYC).", "Our DFT code, r²SCAN single point with band energies (32 atoms, 48 k-points, bands at 4 k-points): 12 s on 16 vCPUs (AMD EPYC).", "Our DFT code, r²SCAN DFPT Γ-point phonons, permittivity and Born charges with their ground state (32 atoms, 24 k-points, further k-points of its own for the field's response): 99 s on 16 vCPUs (AMD EPYC).", "pydefect, finite-size charge corrections, 17 runs: 2 to 4 s each on 4 vCPUs (Intel Xeon), summing to 41 s.", "Its runs, timed or not, include those on the perfect crystal, and the semilocal search for the defect's structures."]}}